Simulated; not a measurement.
{"formula": "MnFeAs4", "space_group": "P2/m", "property": "relaxed structure and formation energy", "method": {"name": "r²SCAN", "program": "dft", "known_error": "On magnetic metals in our tests, it missed measured formation enthalpies by 0.08 eV per atom and volumes by 2% on average. Its competing phases and elements may have used any of our builds. Put on one zero, their energies agreed within 0.13 meV per atom in nine of ten, but about one magnetic run in fifty ended in another state."}, "notes": ["A learned potential took the relaxation's first steps, and DFT finished it. No distortion of lower symmetry was looked for, except any that an order of spins or orbitals brings, so the crystal may be unstable against one.", "The hull is built from a list of measured and predicted phases of these elements, in the same method. Most of those were relaxed by a learned potential and then loosely by DFT, which in a few left the potential's cell as it was.", "In our tests the cohesive energies of 22 transition metals missed by 0.4 eV per atom on average, and a compound carries its elements' errors in proportion.", "The states at the Fermi level are averaged over about 0.1 eV.", "A label such as As1 counts that element's sites, in the structure's order.", "Our list of phases has no other structure of this formula, so none was compared.", "r²SCAN puts the magnetic metals Cr, Fe and Co too low in energy beside many of their compounds, so one that has been made can seem unstable, most of all where that element is among its competing phases. In our tests, the formation energies of CoSb, Co₂P, Zr₂Co, HfCo₂, FeGe, FeSi and Cr₃Si lay about 0.1 to 0.2 eV per atom above measured ones, but those of Pt's alloys with Cr or Fe (CrPt₃, FePt, FePt₃ and Fe₃Pt) lay about as far below.", "A non-collinear magnetic order, of which none was calculated, may be lower.", "r²SCAN can give a metal moments that are too large, or that the real one lacks, and can choose the wrong order."], "caution": "Some of these results are doubtful; see the notes after them.", "structure": {"cell": {"a": 5.225, "b": 3.129, "c": 6.093, "beta": 90.11}, "sites": [["Mn", "1a", 0, 0, 0], ["Fe", "1h", 0.5, 0.5, 0.5], ["As", "2m", 0.1888, 0, 0.622], ["As", "2n", 0.3296, 0.5, 0.1398]], "relaxed_in": "r²SCAN", "before_relaxation": {"source": "a calculated one from the Open Quantum Materials Database", "space_group": "P2/m", "cell": {"a": 5.345, "b": 2.891, "c": 6.057, "beta": 90.28}, "sites": [["Mn", "1a", 0, 0, 0], ["Fe", "1h", 0.5, 0.5, 0.5], ["As", "2m", 0.1825, 0, 0.6347], ["As", "2n", 0.3217, 0.5, 0.1408]]}}, "values": {"formation_energy_eV_per_atom": -0.204, "energy_above_hull_meV_per_atom": 12, "cohesive_energy_eV_per_atom": 3.43, "band_gap_eV": 0.0, "states_at_fermi_level_per_eV_per_atom": 0.09, "unenhanced_sommerfeld_coefficient_mJ_per_K2_per_mol_of_atoms": 0.21, "density_g_per_cm3": 6.84, "volume_Å3_per_atom": 16.6, "magnetic_order": "antiferromagnetic", "kind_of_order_is_decided_in_this_method": true, "net_moment_μB_per_formula_unit": 0.0, "dimensions_of_bonding": 3, "is_polar": false, "nearest_neighbours_Å": {"Fe–As": 2.37, "Mn–As": 2.48}, "neighbours": {"Mn": "6 As (4 at 2.48 and 2 at 2.51 Å) [MnAs₆ octahedron, angles 78 to 102°]", "Fe": "6 As (2 at 2.37 and 4 at 2.38 Å) [FeAs₆ octahedron, angles 82 to 98°]", "As1": "2 Fe at 2.38 Å, 1 As at 2.47 Å and 1 Mn at 2.51 Å", "As2": "1 Fe at 2.37 Å, 1 As at 2.47 Å and 2 Mn at 2.48 Å"}, "shortest_distances_of_other_pairs_Å": {"Mn–Mn": 3.13, "Fe–Fe": 3.13}, "lowest_mixture_of_other_formulas": [{"formula": "FeAs2", "space_group": "Pnnm", "share_of_atoms": 0.5, "formation_energy_eV_per_atom": -0.134, "structure_is_from": "the Materials Project"}, {"formula": "MnAs", "space_group": "P6_3/mmc", "share_of_atoms": 0.333, "formation_energy_eV_per_atom": -0.446, "structure_is_from": "the Materials Project"}, {"formula": "As", "share_of_atoms": 0.167}], "energy_above_that_mixture_meV_per_atom": 12}, "notes_on_the_results": {"notes": ["Through its 6 As, Mn shares edges with 2 Mn, and corners with 8 Fe. Through its 6 As, Fe shares edges with 2 Fe, and corners with 8 Mn.", "The formation energy is relative to antiferromagnetic δ-Mn (lower in r²SCAN than its usual form), ferromagnetic bcc Fe and black As (not its usual form).", "The relaxed crystal is itself among the listed phases, one from OQMD.", "In its magnetic order, a distortion shifts atoms by up to 0.05 Å, which is averaged out in the structure that is given.", "It has no gap, as the valence and conduction bands overlap, by at least 0.23 eV."]}, "run_times": {"relaxation_and_ground_state": ["The learned potential PET-OMat, first guess at the structure, which DFT may not use (6 atoms): 11 s on 4 vCPUs (AMD EPYC).", "r²SCAN single point, 2 runs (6 atoms, spin-polarised): 1.7 min (96 k-points) and 5.2 min (448 k-points, light settings) on 4 vCPUs (AMD EPYC).", "r²SCAN single point (6 atoms, 512 k-points, spin-polarised, light settings): 2.4 min on 16 vCPUs (AMD EPYC).", "r²SCAN relaxation, 6 runs (spin-polarised): from 13 s (6 atoms, 360 k-points, 5 steps) to 95 s (24 atoms, 90 k-points, 6 steps) on 16 vCPUs (AMD EPYC), summing to 4.8 min.", "r²SCAN single point, 12 runs (6 atoms, spin-polarised, light settings): from 16 s (450 k-points) to 41 s (378 k-points) on 4 vCPUs (AMD EPYC), summing to 5.1 min.", "r²SCAN single point, 25 runs (spin-polarised): from 8 s (12 atoms, 224 k-points, light settings) to 2.5 min (24 atoms, 256 k-points) on 16 vCPUs (AMD EPYC), summing to 13 min.", "r²SCAN single point, with its SCF unconverged (6 atoms, 512 k-points, spin-polarised, light settings): 4.4 min on 4 vCPUs (AMD EPYC).", "r²SCAN single point with band energies, 3 runs (24 atoms, 256 k-points, spin-polarised): from 85 s (bands at 30 k-points) to 3.4 min (bands at 304 k-points) on 16 vCPUs (AMD EPYC), summing to 6.4 min.", "Together these used 8.1 vCPU-hours."]}}